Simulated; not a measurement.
{"formula": "NiRuRhPt", "space_group": "I-4m2", "property": "Bader charges", "method": {"name": "r²SCAN, with Bader's analysis of the density", "program": "our DFT code", "known_error": "In our tests on over 100 crystals, our DFT code's and VASP's mean charges of an element differed by 0.01 e in the median, and by about 0.3 e at most, in perchlorates, where our DFT code's match a calculation with all the electrons."}, "notes": ["A Bader charge is not an oxidation state: in a salt it's usually smaller, and in an alloy it also counts how the atoms share the space.", "Our own script averages the atoms' charges, and gives any maximum of the density on a bond between two like atoms of a non-metal or metalloid to those atoms.", "Electrons between the atoms, as in an electride, count as an atom's unless the density has a maximum there.", "The values leave out spin–orbit coupling."], "caution": "The crystal's structure or ground state is in some doubt; see the notes after the results.", "structure": {"cell": {"a": 3.745, "c": 7.573}, "sites": [["Ni", "2a", 0, 0, 0], ["Ru", "2b", 0, 0, 0.5], ["Rh", "2c", 0, 0.5, 0.25], ["Pt", "2d", 0, 0.5, 0.75]], "relaxed_in": "r²SCAN", "starting_structure": "a calculated one from the Alexandria database"}, "values": {"mean_charges_e": {"Ni": 0.25, "Ru": 0.26, "Rh": -0.04, "Pt": -0.47}, "mean_basin_volumes_Å3": {"Ni": 10.1, "Ru": 13.5, "Rh": 13.7, "Pt": 15.8}}, "ground_state": {"method": "r²SCAN", "program": "our DFT code", "energy_above_hull_meV_per_atom": 72, "magnetic_order": "antiferromagnetic"}, "notes_on_the_results": {"notes": ["The remaining notes are on the crystal's structure and ground state.", "Only some starts reach its moments, and DFT often gives such a metal moments that the real one lacks, so this one's may not be real."]}, "run_times": {"this_property": ["Our DFT code, r²SCAN single point with Bader charges (8 atoms, 2,400 k-points, spin-polarised): 3.6 min on 16 vCPUs (Intel Xeon)."]}}